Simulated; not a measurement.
{"formula": "AgPtTeO6", "space_group": "C2/c", "property": "relaxed structure and formation energy", "method": {"name": "r²SCAN", "program": "dft", "known_error": "On oxides and halides in our tests, it missed measured formation enthalpies by 0.07 eV per atom and volumes by 1% on average. Its competing phases and elements may have used one too. Put on one zero, their energies agreed within 0.13 meV per atom in nine of ten, but about one magnetic run in fifty ended in another state."}, "notes": ["A learned potential took the relaxation's first steps, and DFT finished it. No distortion of lower symmetry was looked for, except any that an order of spins or orbitals brings, so the crystal may be unstable against one.", "The values with spin–orbit coupling rest on a further run, with no atom moved and the spins started along c. All the others leave it out.", "The hull is built from a list of measured and predicted phases of these elements, in the same method. Most of those were relaxed by a learned potential and then loosely by DFT, which in a few left the potential's cell as it was.", "In our tests the cohesive energies of 22 transition metals missed by 0.4 eV per atom on average, and a compound carries its elements' errors in proportion.", "A label such as O1 counts that element's sites, in the structure's order.", "The formation energy is relative to fcc Ag, fcc Pt, trigonal Te and O₂ molecules.", "r²SCAN can choose the wrong magnetic order, or give one to a crystal that really has none."], "caution": "Some of these results are doubtful; see the notes after them.", "structure": {"cell": {"a": 5.298, "b": 8.891, "c": 9.653, "beta": 95.99}, "sites": [["Ag", "4a", 0, 0, 0], ["Pt", "4e", 0, 0.3301, 0.25], ["Te", "4e", 0, 0.6638, 0.25], ["O", "8f", 0.118, 0.4991, 0.6407], ["O", "8f", 0.1608, 0.1855, 0.6392], ["O", "8f", 0.1728, 0.1797, 0.1353]], "relaxed_in": "r²SCAN", "before_relaxation": {"source": "a calculated one from the Alexandria database", "space_group": "P-31c", "cell": {"a": 5.282, "c": 9.884}, "sites": [["Ag", "2b", 0, 0, 0], ["Pt", "2c", "1/3", "2/3", 0.25], ["Te", "2d", "2/3", "1/3", 0.25], ["O", "12i", 0.0045, 0.3712, 0.6389]]}}, "values": {"formation_energy_eV_per_atom": -0.702, "energy_above_hull_meV_per_atom": 0, "cohesive_energy_eV_per_atom": 3.8, "band_gap_eV": 0.11, "gap_is_direct": false, "least_direct_gap_eV": 0.26, "density_g_per_cm3": 7.73, "volume_Å3_per_atom": 12.56, "magnetic_order": "antiferromagnetic", "kind_of_order_is_decided_in_this_method": true, "net_moment_μB_per_formula_unit": 0.0, "formation_energy_with_spin_orbit_eV_per_atom": -0.705, "band_gap_with_spin_orbit_eV": 0.11, "dimensions_of_bonding": 3, "is_polar": false, "nearest_neighbours_Å": {"Te–O": 1.93, "Pt–O": 1.99, "Ag–O": 2.2}, "neighbours": {"Ag": "6 O (2 at 2.20, 2 at 2.24 and 2 at 2.55 Å) [AgO₆ octahedron, uneven bonds, angles 86 to 94°]", "Pt": "6 O (2 at 1.99, 2 at 2.00 and 2 at 2.02 Å) [PtO₆ octahedron, angles 79 to 97°]", "Te": "6 O (2 at 1.93 and 4 at 1.96 Å) [TeO₆ octahedron, angles 81 to 94°]", "O1": "1 Te at 1.93 Å, 1 Pt at 1.99 Å (Te–O–Pt 98°) and 1 Ag at 2.55 Å", "O2": "1 Te at 1.96 Å, 1 Pt at 2.00 Å (Te–O–Pt 100°) and 1 Ag at 2.24 Å", "O3": "1 Te at 1.96 Å, 1 Pt at 2.02 Å and 1 Ag at 2.20 Å"}, "shortest_distances_of_other_pairs_Å": {"Ag–Pt": 3.71}, "lowest_mixture_of_other_formulas": [{"formula": "AgTeO4", "space_group": "P2_1/c", "share_of_atoms": 0.667, "formation_energy_eV_per_atom": -0.724, "structure_is_by_analogy": true}, {"formula": "PtO2", "space_group": "Pnnm", "share_of_atoms": 0.333, "formation_energy_eV_per_atom": -0.625, "structure_is_from": "the Materials Project"}], "energy_above_that_mixture_meV_per_atom": -11}, "notes_on_the_results": {"notes": ["The crystal's relaxation began in space group P-31c with 18 atoms in the primitive cell, and didn't keep that symmetry.", "Through its 6 O, Ag shares corners with 6 Pt and 6 Te. Through its 6 O, Pt shares edges with 3 Te, and corners with 6 Ag. Through its 6 O, Te shares edges with 3 Pt, and corners with 6 Ag.", "No other structure of this formula was found to lie lower.", "The starting structure's symmetry leaves electrons in a partly filled degenerate level, so strains that split it were tried too, and led to this state.", "The band gap is indirect, from a point near k = (0.23, 0.46, −0.14) to the zone-boundary point k = (0, 1, 0.5). The least direct gap lies at the zone-boundary point k = (0, 1, 0.5). Here k is in the reciprocal axes of the conventional cell.", "Spin–orbit coupling changes the gap by at most a third, and on average narrows the direct gaps by under a third of the least one, so the bands are taken not to be inverted by it.", "Without a U, the gap in r²SCAN of a compound with moments on an open d shell can be several times too narrow."]}, "run_times": {"relaxation_and_ground_state": ["The learned potential PET-MAD, first guess at the structure, which DFT may not use (18 atoms): 13 s on 4 vCPUs (AMD EPYC).", "r²SCAN single point, 5 runs (18 atoms): from 18 s (48 k-points, spin-polarised) to 24 s (108 k-points, spin-polarised, light settings) on 4 vCPUs (AMD EPYC), summing to 99 s.", "r²SCAN single point, 21 runs (spin-polarised): from 7 s (18 atoms, 108 k-points, light settings) to 1.7 min (36 atoms, 300 k-points) on 16 vCPUs (AMD EPYC), summing to 11 min.", "r²SCAN relaxation, 3 runs (18 atoms, spin-polarised): from 18 s (196 k-points, 6 steps) to 79 s (180 k-points, 12 steps) on 16 vCPUs (AMD EPYC), summing to 2.1 min.", "r²SCAN single point, 3 runs (18 atoms, spin-polarised, light settings): from 37 s (150 k-points) to 66 s (108 k-points) on 16 vCPUs (AMD EPYC), summing to 2.5 min.", "r²SCAN single point with band energies, 3 runs (18 atoms, spin-polarised): from 12 s (60 k-points, bands at 18 k-points) to 53 s (180 k-points, bands at 263 k-points) on 16 vCPUs (AMD EPYC), summing to 90 s.", "r²SCAN+SOC single point with band energies, 2 runs (18 atoms, 60 k-points): 2.0 min (bands at 18 k-points) and 9.2 min (with a search for the band edges over many further k-points) on 16 vCPUs (AMD EPYC).", "Together these used 7.7 vCPU-hours."]}}